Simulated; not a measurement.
{"material": "amorphous C₆₄H₃₆ at 1.970 g/cm³", "family": "covalent amorphous films", "design": {"base": "C", "second": "H", "second_percent": 36, "third": null, "third_percent": 0, "fourth": null, "fourth_percent": 0, "packing": 75}, "nominal_atomic_percent": {"C": 64.0, "H": 36.0}, "method": "One cell of this glass, which learned potentials quenched from the melt and DFT then relaxed. One cell's values scatter about the glass's. Springs hindered gas molecules from forming while it was hot, and where there is Si they also hinder any O from bonding to C or H. The density is an input. So fast a quench leaves far more dangling bonds than a real film has, and the composition may really crystallise or unmix. VASP then calculated the cells in r²SCAN+rVV10 at one k-point, without spin. A cell counts as relaxed if no force is over 0.15 eV/Å. A learned potential proposes how the ions follow a strain or a field, and directions in which it slides are pinned. That can leave one cell's modulus a fifth too high. The moduli are Voigt's averages, an upper bound. Neighbours are counted within 0.4 Å of the sum of their covalent radii but not across four-membered rings, and their means are over the atoms other than hydrogen. The mean bond length averages each kind of bond's median, and leaves out bonds to hydrogen. The formation energy is from the elements' crystals and molecules, whose runs had their own cutoff and k-meshes, with no correction. The electrons' responses are plain r²SCAN's. The spectrum is of independent electrons on a finer mesh, with the empty bands raised by HSE06's shift. The index is at 633 nm, from ε∞ in a finite field, with that spectrum's dispersion. A defect's absorption can pull a cell's index below √ε∞.", "check_against_measurements": {"summary": "Against measurements on deposited films, at their measured densities, this method's mean error, and its root-mean-square error in a change, were: Young's modulus 15% high and 31% (9 cases, and 4 with no value); index 31% high and 76% (10 cases, and 7 with no value); dielectric constant κ 4% low and 23% (13 cases, and 1 with no value). Over amorphous materials of all sorts, they were 1% high and 2% for 50 bond lengths, and 1% high and 13% for 53 coordination numbers. The index did no better than predicting no change. No formation energy or thermal conductivity was compared.", "properties": {"Young's modulus": {"bar": "missed, with an error in a change of 31%, against a bar of 22% and 143% for predicting no change", "least_change_taken_as_resolved": "37%"}, "dielectric constant κ": {"bar": "missed, with an error in a change of 23%, against a bar of 15% and 40% for predicting no change", "least_change_taken_as_resolved": "27%"}, "mean bond length": {"bar": "missed, with an error in a change of 2.7% among films, against a bar of 2% and 22% for predicting no change", "least_change_taken_as_resolved": "4%"}, "mean coordination number": {"bar": "missed, with an error in a change of 13% (15% among films), against a bar of 10% and 69% for predicting no change", "least_change_taken_as_resolved": "17%"}}, "failed": {"refractive index": "an error in a change of 76%, against a bar of 3.5% and 18% for predicting no change"}}, "atoms_in_the_cell": {"C": 85, "H": 48}, "density_g_per_cm3": 1.97, "youngs_modulus_gpa": 159.143, "mean_coordination": 3.412, "mean_bond_length_angstrom": 1.465, "formation_energy_ev_per_atom": 0.18, "pressure_gpa": 9.187, "bulk_modulus_gpa": 122.209, "shear_modulus_gpa": 62.022, "hse06_gap_between_levels_at_gamma_ev": 1.044, "failures": ["It gave no response to a field. Its ε∞ was very uneven or far too large, as a level in the gap can make it, and is left out."], "structure_from_the_learned_potential": {"cubic_cell_side_angstrom": 9.66, "positions_angstrom": {"C": [[4.948, 7.103, 2.817], [7.295, 9.293, 3.805], [1.148, 0.287, 9.564], [5.069, 0.518, 5.655], [6.223, 9.124, 7.504], [1.853, 3.977, 4.796], [8.595, 2.81, 7.85], [6.527, 4.25, 4.746], [2.025, 4.186, 2.324], [6.065, 1.923, 4.149], [3.642, 9.038, 9.527], [3.612, 3.187, 8.959], [9.274, 3.809, 2.259], [5.463, 6.365, 5.404], [1.439, 6.13, 7.523], [0.762, 3.043, 5.256], [5.568, 5.851, 3.099], [6.75, 0.919, 3.263], [0.947, 8.747, 2.141], [0.912, 3.516, 1.673], [4.639, 7.444, 5.115], [1.18, 0.418, 1.462], [1.438, 1.756, 5.648], [6.162, 3.595, 2.4], [9.549, 4.882, 3.305], [9.18, 8.619, 2.477], [2.185, 5.337, 9.631], [2.122, 4.726, 7.329], [6.054, 1.465, 5.563], [2.578, 4.307, 8.699], [1.088, 7.509, 0.013], [5.191, 9.171, 6.602], [0.007, 0.207, 4.594], [2.657, 0.85, 1.463], [1.888, 6.503, 2.049], [6.382, 2.554, 1.514], [7.699, 7.84, 8.998], [0.64, 1.458, 8.863], [1.582, 2.253, 8.323], [4.794, 7.517, 1.494], [3.708, 9.165, 3.55], [7.624, 2.83, 6.827], [6.965, 1.619, 6.603], [2.71, 0.034, 4.578], [1.433, 0.85, 4.427], [6.402, 3.308, 3.781], [7.161, 4.084, 6.108], [5.222, 7.395, 8.873], [4.822, 3.408, 8.07], [4.068, 0.669, 4.58], [3.586, 9.542, 2.138], [5.737, 4.929, 2.051], [5.472, 5.341, 0.753], [4.277, 8.109, 6.342], [1.521, 6.374, 8.988], [7.111, 0.53, 7.518], [7.988, 6.559, 0.011], [8.225, 0.453, 8.353], [4.507, 1.92, 3.895], [8.912, 7.177, 6.331], [3.4, 7.792, 7.277], [7.726, 5.423, 8.67], [0.406, 8.697, 9.178], [4.429, 7.909, 3.837], [0.007, 6.02, 6.953], [8.952, 5.151, 7.91], [5.162, 6.659, 0.461], [3.935, 8.125, 8.589], [8.774, 9.217, 3.581], [5.943, 5.521, 4.425], [2.738, 0.565, 9.582], [2.744, 4.491, 5.971], [1.408, 7.589, 1.371], [8.702, 8.832, 8.858], [1.417, 4.851, 3.608], [2.952, 1.799, 8.613], [4.162, 8.758, 1.196], [9.492, 3.918, 8.064], [1.894, 6.287, 3.521], [6.813, 1.276, 1.951], [6.392, 8.051, 8.471], [8.973, 1.591, 8.442], [1.261, 3.61, 7.966], [2.081, 7.299, 6.846], [2.175, 5.33, 1.367]], "H": [[1.227, 6.969, 4.044], [7.177, 0.57, 1.213], [9.215, 7.286, 5.292], [8.94, 4.761, 4.194], [6.848, 8.461, 3.264], [2.889, 6.39, 3.935], [3.895, 3.243, 0.352], [7.365, 6.428, 0.891], [1.495, 8.747, 3.069], [6.875, 5.731, 8.068], [9.008, 6.506, 0.357], [8.804, 2.905, 2.692], [0.15, 3.476, 6.029], [4.153, 2.815, 4.4], [6.304, 2.72, 0.453], [0.466, 1.15, 1.83], [2.618, 9.017, 5.408], [4.956, 4.472, 7.883], [2.551, 3.302, 4.312], [2.455, 1.954, 5.977], [3.513, 3.734, 6.086], [9.026, 8.125, 6.833], [7.048, 9.167, 4.854], [1.014, 3.011, 0.728], [2.779, 1.893, 1.728], [5.614, 6.161, 6.453], [0.949, 1.228, 6.461], [9.29, 5.855, 2.883], [0.187, 5.37, 6.09], [6.483, 4.563, 6.808], [4.708, 2.912, 7.112], [7.475, 4.506, 9.192], [1.397, 8.138, 7.046], [8.54, 4.091, 1.499], [2.95, 3.633, 2.499], [1.477, 1.477, 3.539], [2.101, 7.162, 5.771], [0.103, 9.192, 5.445], [5.622, 4.65, 9.617], [8.483, 8.167, 1.788], [3.447, 1.407, 7.719], [4.289, 1.987, 2.842], [0.085, 2.832, 4.434], [7.846, 6.954, 6.312], [7.995, 4.782, 6.073], [5.734, 2.994, 8.485], [3.291, 5.383, 5.677], [9.06, 1.015, 5.009]]}}, "structure_relaxed_by_dft": {"cubic_cell_side_angstrom": 9.66, "positions_angstrom": {"C": [[4.939, 7.086, 2.806], [7.291, 9.259, 3.798], [1.135, 0.292, 9.582], [5.065, 0.479, 5.623], [6.208, 9.098, 7.493], [1.876, 3.97, 4.848], [8.54, 2.786, 7.843], [6.533, 4.232, 4.734], [1.985, 4.147, 2.415], [6.05, 1.912, 4.133], [3.643, 9.065, 9.516], [3.666, 3.192, 9.003], [9.197, 4.167, 2.213], [5.48, 6.356, 5.392], [1.426, 6.078, 7.507], [0.766, 3.01, 5.198], [5.565, 5.841, 3.084], [6.751, 0.9, 3.25], [0.957, 8.761, 2.133], [0.839, 4.016, 1.506], [4.625, 7.428, 5.107], [1.167, 0.441, 1.466], [1.42, 1.725, 5.643], [6.164, 3.578, 2.38], [9.529, 4.98, 3.456], [9.188, 8.61, 2.461], [2.223, 5.308, 9.623], [2.105, 4.652, 7.394], [6.03, 1.442, 5.54], [2.799, 4.425, 8.734], [1.065, 7.481, 9.646], [5.183, 9.137, 6.583], [9.647, 0.211, 4.574], [2.652, 0.87, 1.459], [1.764, 6.477, 2.06], [6.423, 2.547, 1.5], [7.699, 7.843, 9.004], [0.612, 1.461, 8.871], [1.538, 2.306, 8.36], [4.773, 7.508, 1.485], [3.694, 9.145, 3.537], [7.595, 2.801, 6.803], [6.949, 1.586, 6.578], [2.7, 0.001, 4.574], [1.43, 0.82, 4.423], [6.397, 3.292, 3.774], [7.134, 4.062, 6.107], [5.21, 7.397, 8.873], [4.897, 3.288, 8.12], [4.062, 0.634, 4.55], [3.581, 9.545, 2.129], [5.738, 4.914, 2.033], [5.455, 5.327, 0.743], [4.271, 8.079, 6.345], [1.447, 6.326, 8.984], [7.101, 0.502, 7.491], [7.975, 6.573, 0.02], [8.217, 0.428, 8.321], [4.497, 1.903, 3.879], [8.962, 7.168, 6.272], [3.404, 7.744, 7.288], [7.744, 5.424, 8.667], [0.415, 8.685, 9.163], [4.423, 7.892, 3.831], [0.022, 5.982, 6.887], [8.938, 5.156, 7.875], [5.133, 6.649, 0.458], [3.919, 8.125, 8.592], [8.766, 9.184, 3.574], [5.951, 5.52, 4.411], [2.724, 0.589, 9.588], [2.755, 4.436, 6.037], [1.415, 7.578, 1.381], [8.703, 8.813, 8.822], [1.414, 4.864, 3.686], [2.919, 1.843, 8.631], [4.169, 8.778, 1.182], [9.446, 3.88, 7.983], [1.929, 6.277, 3.528], [6.861, 1.264, 1.946], [6.377, 8.045, 8.469], [8.952, 1.574, 8.432], [1.148, 3.573, 7.832], [2.112, 7.215, 6.829], [1.918, 5.204, 1.375]], "H": [[1.375, 7.005, 4.121], [7.288, 0.577, 1.218], [9.302, 7.31, 5.246], [8.943, 4.655, 4.309], [6.837, 8.424, 3.26], [2.978, 6.315, 3.803], [3.947, 3.195, 0.403], [7.297, 6.425, 0.853], [1.49, 8.753, 3.068], [6.851, 5.722, 8.099], [8.977, 6.507, 0.417], [8.838, 3.159, 2.47], [0.047, 3.419, 5.888], [4.129, 2.791, 4.395], [6.427, 2.735, 0.437], [0.46, 1.183, 1.847], [2.613, 8.978, 5.406], [5.152, 4.331, 7.938], [2.581, 3.317, 4.345], [2.431, 1.916, 5.997], [3.512, 3.66, 6.151], [9.069, 8.097, 6.818], [7.047, 9.127, 4.851], [0.897, 3.362, 0.648], [2.78, 1.912, 1.728], [5.661, 6.163, 6.442], [0.898, 1.208, 6.445], [9.266, 6.029, 3.283], [0.175, 5.328, 6.021], [6.44, 4.53, 6.801], [4.724, 2.828, 7.151], [7.513, 4.501, 9.202], [1.417, 8.067, 6.951], [8.418, 4.621, 1.604], [2.815, 3.463, 2.521], [1.504, 1.448, 3.535], [2.187, 7.035, 5.76], [0.044, 9.237, 5.463], [5.622, 4.647, 9.598], [8.495, 8.156, 1.764], [3.393, 1.457, 7.718], [4.284, 1.974, 2.823], [0.193, 2.796, 4.293], [7.89, 6.961, 6.21], [7.966, 4.769, 6.11], [5.751, 2.762, 8.538], [3.327, 5.322, 5.756], [9.043, 1.057, 4.924]]}}, "run_times": ["melt and quenches on learned NEPs in LAMMPS, and an anneal on PET-MAD-S 1.6, 6 runs (133 to 134 atoms): 7,015 to 11,927 s each on 4 vCPUs (AMD EPYC).", "r²SCAN+rVV10 relaxation in VASP, 5 runs (133 to 134 atoms): 292 to 686 s each on 16 vCPUs (AMD EPYC, Intel Xeon).", "r²SCAN response to a field in VASP, with no result, 3 runs: 65 to 3,199 s each on 16 vCPUs (AMD EPYC, Intel Xeon).", "r²SCAN+rVV10 elastic constants in VASP, 5 runs (133 to 134 atoms): 409 to 1,107 s each on 16 vCPUs (AMD EPYC).", "HSE06 levels in VASP, 4 runs (133 to 134 atoms): 63 to 361 s each on 16 vCPUs (AMD EPYC, Intel Xeon).", "r²SCAN optical spectrum in VASP, 4 runs (133 to 134 atoms): 297 to 477 s each on 16 vCPUs (AMD EPYC, Intel Xeon).", "r²SCAN response to a field in VASP (133 atoms): 1,136 s on 16 vCPUs (AMD EPYC).", "r²SCAN+rVV10 force constants in VASP (133 atoms): 583 s on 16 vCPUs (AMD EPYC)."]}